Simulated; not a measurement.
{"formula": "Mg3Pt5", "space_group": "Cmmm", "property": "Bader charges", "method": {"name": "r²SCAN, with Bader's analysis of the density", "program": "our DFT code", "known_error": "In our tests on over 100 crystals, our DFT code's and VASP's mean charges of an element differed by 0.01 e in the median, and by about 0.3 e at most, in perchlorates, where our DFT code's match a calculation with all the electrons."}, "notes": ["Sites are numbered by element in the order of the structure's list, and are given only where an element's atoms differ by 0.05 e or more.", "A Bader charge is not an oxidation state: in a salt it's usually smaller, and in an alloy it also counts how the atoms share the space.", "Our own script averages the atoms' charges, and gives any maximum of the density on a bond between two like atoms of a non-metal or metalloid to those atoms.", "Electrons between the atoms, as in an electride, count as an atom's unless the density has a maximum there.", "The values leave out spin–orbit coupling."], "structure": {"cell": {"a": 7.599, "b": 7.963, "c": 4.056}, "sites": [["Mg", "2a", 0, 0, 0], ["Mg", "4j", 0, 0.2705, 0.5], ["Pt", "2b", 0.5, 0, 0], ["Pt", "4e", 0.25, 0.25, 0], ["Pt", "4h", 0.2331, 0, 0.5]], "relaxed_in": "r²SCAN", "starting_structure": "a calculated one from the Alexandria database"}, "values": {"mean_charges_e": {"Mg": 1.63, "Pt": -0.98}, "charges_of_unlike_sites_e": {"Pt1": -0.65, "Pt2": -1.01, "Pt3": -1.12}, "mean_basin_volumes_Å3": {"Mg": 5.1, "Pt": 21.5}}, "ground_state": {"method": "r²SCAN", "program": "our DFT code", "energy_above_hull_meV_per_atom": 1, "magnetic_order": "none"}, "run_times": {"this_property": ["Our DFT code, r²SCAN single point with Bader charges (8 atoms, 800 k-points): 30 s on 4 vCPUs (AMD EPYC)."]}}